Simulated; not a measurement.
{"formula": "CaHgO2", "space_group": "R-3m", "property": "refractive index and optical absorption", "method": {"name": "r²SCAN by independent particles, moved to HSE06's gap, without excitons, local fields, phonons or spin–orbit coupling", "program": "dft", "known_error": "In our tests on 54 crystals with direct gaps over 1.2 eV, it missed the refractive index measured below the gap by 3% on average, while Abbe numbers were about a quarter too high, and absorption near the edge was often only half the measured."}, "notes": ["If p, d or f levels of Hg form a band edge, spin–orbit coupling mixes them, which can brighten a weak or forbidden transition, though not one that parity forbids.", "The onsets share the error of HSE06's gap. In our tests on 150 semiconductors to which it gave 1 to 4 eV, HSE06 missed the measured gap by 0.3 eV on average, and was up to about 1 eV too narrow in ionic ones.", "Coordinates of k are in the reciprocal axes of the conventional cell.", "The remaining notes are on the crystal's structure and ground state.", "The gap in r²SCAN is typically 20 to 30% too narrow, by our tests."], "caution": "Some of these results are doubtful; see the notes after them.", "values": {"refractive_index_at_long_wavelengths": 2.0, "electronic_permittivity": 4.0, "refractive_index_at_589_nm": 2.06, "refractive_index_at_589_nm_by_polarisation": {"across c": 1.93, "along c": 2.3}, "birefringence_at_long_wavelengths": 0.337, "birefringence_at_589_nm": 0.378, "abbe_number": 23, "onset_of_direct_absorption_at_1_per_μm_eV": 4.44, "onset_above_band_gap_eV": 0.6, "onset_of_direct_absorption_at_10_per_μm_eV": 4.59, "direct_absorption_at_589_nm_per_μm": 0, "efficiency_of_an_ideal_solar_cell_0.5_μm_thick_by_direct_absorption_percent": 0.0}, "structure": {"cell": {"a": 3.575, "c": 18.699}, "sites": [["Ca", "3a", 0, 0, 0], ["Hg", "3b", 0, 0, 0.5], ["O", "6c", 0, 0, 0.3949]], "relaxed_in": "r²SCAN", "starting_structure": "a calculated one from the Materials Project"}, "ground_state": {"method": "r²SCAN", "program": "dft", "energy_above_hull_meV_per_atom": 0, "magnetic_order": "none"}, "notes_on_the_results": {"notes": ["Every transition is moved up by 0.92 eV, which makes the least direct gap 4.25 eV, as in HSE06. The band gap in HSE06 is 3.84 eV, and without phonons nothing is absorbed between the two.", "The transition across r²SCAN's least direct gap, at the zone-boundary point k = (0.5, 0, 0.5), is forbidden or nearly so: its Kane energy 2|p|²/m is under 0.01 eV. The first transition at that point whose mean Kane energy is 1 eV or more lies 0.27 eV higher.", "The polarisations' onsets lie close together: their spread, from where one reaches 1 per μm to where all do, is 0.04 eV.", "Up to 11 eV, the mean ε₂, smoothed, has peaks of 4.1 at 5.2 eV, 5.1 at 5.9 eV, 7.5 at 6.8 eV and 4.6 at 8.2 eV.", "Spin–orbit coupling, which is left out, narrows the least direct gap by 0.07 eV, and may move the onsets by as much."]}, "run_times": {"this_property": ["HSE06 single point with band energies (4 atoms, 196 k-points, bands at 3 k-points): 11 s on 16 vCPUs (AMD EPYC).", "r²SCAN single point with independent-particle optics, 2 runs (4 atoms, 256 k-points): 5 s (1 k-point for the optics, 13 empty bands) and 29 s (20 empty bands) on 4 vCPUs (AMD EPYC).", "Together these used 5.2 vCPU-minutes."]}}